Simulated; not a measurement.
{"formula": "CsNiCoCl6", "space_group": "P312", "property": "refractive index and optical absorption", "method": {"name": "r²SCAN+U+rVV10 by independent particles, moved to HSE06's gap, without excitons, local fields, phonons or spin–orbit coupling", "program": "dft", "known_error": "In our test on pyrite, in which so large a shift was set by d levels, this method put the edge of absorption over 1 eV too high."}, "notes": ["In a magnet one shift for all transitions is crude, and those within an ion's own shell, which colour many such crystals, are missing.", "The onsets share the error of HSE06's gap. In our tests on 44 magnetic insulators of 3d metals, HSE06 missed the measured gap, mostly an edge of absorption, by 0.7 eV on average, and was usually too wide.", "Coordinates of k are in the reciprocal axes of the conventional cell.", "The remaining notes are on the crystal's structure and ground state.", "In our tests on five chlorides and bromides, the gap in r²SCAN with a U was up to 1.5 eV too narrow.", "r²SCAN+U+rVV10 can choose the wrong magnetic order, or give one to a crystal that really has none."], "caution": "Some of these results are doubtful; see the notes after them.", "values": {"refractive_index_at_long_wavelengths": 1.84, "electronic_permittivity": 3.38, "refractive_index_at_589_nm": 1.91, "refractive_index_at_589_nm_by_polarisation": {"across c": 1.93, "along c": 1.87}, "birefringence_at_long_wavelengths": 0.043, "birefringence_at_589_nm": 0.061, "abbe_number": 14, "onset_of_direct_absorption_at_1_per_μm_eV": 3.33, "onset_above_band_gap_eV": 0.08, "onset_of_direct_absorption_at_10_per_μm_eV": 3.57, "direct_absorption_at_589_nm_per_μm": 0, "efficiency_of_an_ideal_solar_cell_0.5_μm_thick_by_direct_absorption_percent": 2.1}, "structure": {"cell": {"a": 6.04, "c": 7.822}, "sites": [["Cs", "1a", 0, 0, 0], ["Ni", "1d", "1/3", "2/3", 0.5], ["Co", "1f", "2/3", "1/3", 0.5], ["Cl", "6l", 0.3705, 0.0153, 0.6677]], "relaxed_in": "r²SCAN+U+rVV10 (U = 2.4 eV on Ni and 2.3 eV on Co)", "starting_structure": "a calculated one from the Alexandria database"}, "ground_state": {"method": "r²SCAN+U+rVV10", "program": "dft", "energy_above_hull_meV_per_atom": 93, "magnetic_order": "ferromagnetic", "kind_of_order_is_decided_in_this_method": false}, "notes_on_the_results": {"notes": ["The shift to HSE06's gap, of 1.05 eV, is probably set by d or f levels. It would then be false for the other transitions, and this spectrum far from the real one.", "Every transition is moved up by 1.05 eV, which makes the least direct gap 3.28 eV, as in HSE06. The band gap in HSE06 is 3.25 eV, and without phonons nothing is absorbed between the two.", "The transition across r²SCAN+U+rVV10's least direct gap, at a point near k = (0.33, 0.33, 0.15), is forbidden or nearly so: its Kane energy 2|p|²/m is under 0.01 eV. The first transition at that point whose mean Kane energy is 1 eV or more lies 2.70 eV higher.", "The polarisations' onsets lie close together: their spread, from where one reaches 1 per μm to where all do, is 0.02 eV.", "Up to 10 eV, the mean ε₂, smoothed by 0.1 eV, has 5 peaks, of which the lowest in energy and the most prominent are 2.2 at 3.7 eV, 3.2 at 4.6 eV, 2.3 at 5.6 eV and 1.8 at 6.3 eV.", "If this gap lies between the filled and the empty d levels of Co, HSE06 may overstate it, since in pyrite it sets such levels over 1 eV farther apart than GW does (Zhang and Jiang, 2021, Front. Chem. 9, 747972). The onsets would then be too high, and the index too low.", "The remaining notes are on the crystal's structure and ground state.", "The magnetic order is undecided, since the lowest states are too close to rank with confidence."]}, "run_times": {"this_property": ["HSE06 single point with band energies (9 atoms, 36 k-points, bands at 8 k-points, spin-polarised): 3.0 min on 16 vCPUs (Intel Xeon).", "r²SCAN+U+rVV10 single point with independent-particle optics (9 atoms, 144 k-points, 99 bands, k·p interpolation between the k-points, spin-polarised): 56 s on 16 vCPUs (Intel Xeon).", "r²SCAN+U+rVV10 single point with independent-particle optics (9 atoms, 144 k-points, 1 k-point for the optics, 27 empty bands, spin-polarised): 67 s on 16 vCPUs (AMD EPYC).", "Together these used 81 vCPU-minutes."]}}